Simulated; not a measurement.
{"formula": "C15H13Br2CoN5S", "space_group": "P-1", "property": "relaxed structure and formation energy", "method": {"name": "r²SCAN+rVV10", "program": "dft", "known_error": "On molecular and organic crystals with hydrogen in our tests, none with a Hubbard U, it put 14 formation energies 0.1 eV per atom below their measured enthalpies, and made volumes 5% too small, on average. Its competing phases and elements may have used any of our builds. Put on one zero, their energies agreed within 0.13 meV per atom in nine of ten, but about one magnetic run in fifty ended in another state."}, "notes": ["The hull is built from a list of measured and predicted phases of these elements, in the same method. Most of those were relaxed by a learned potential and then loosely by DFT, which in a few left the potential's cell as it was.", "In our tests the cohesive energies of 22 transition metals missed by 0.4 eV per atom on average, and a compound carries its elements' errors in proportion.", "The formation energy leaves out zero-point energy, which matters with so much hydrogen.", "The cohesive energy is relative to free atoms, and not to free molecules.", "An organic compound can lie far above the hull and still keep, since its bonds change only over high barriers.", "The groups are judged by their atoms' distances, and leave out bonds to metals.", "A label such as C1 counts that element's sites, in the structure's order.", "Our list of phases has no other structure of this formula, so none was compared.", "Without a U, the gap in r²SCAN+rVV10 of a compound with moments on an open d shell can be several times too narrow.", "r²SCAN+rVV10 can choose the wrong magnetic order, or give one to a crystal that really has none."], "caution": "Some of these results are doubtful; see the notes after them.", "values": {"formation_energy_eV_per_atom": 0.027, "energy_above_hull_meV_per_atom": 319, "cohesive_energy_eV_per_atom": 4.86, "band_gap_eV": 1.59, "gap_is_direct": false, "least_direct_gap_eV": 1.62, "density_g_per_cm3": 1.88, "volume_Å3_per_atom": 12.28, "magnetic_order": "antiferromagnetic", "kind_of_order_is_decided_in_this_method": false, "net_moment_μB_per_formula_unit": 0.0, "covalent_groups_of_non_metals_per_formula_unit": {"C13H10N4S": 1, "C2H3N": 1}, "dimensions_of_bonding": 0, "is_polar": false, "nearest_neighbours_Å": {"C–H": 1.08, "C–N": 1.15, "N–N": 1.31, "C–C": 1.39, "C–S": 1.71, "Co–N": 1.94, "Co–Br": 2.36}, "neighbours": {"Co": "1 N at 1.94 Å, 1 S at 2.27 Å and 2 Br at 2.36 and 2.40 Å [CoNSBr₂ tetrahedron, angles 101 to 117°]", "C1, C2, C3, C6, C8, C9, C10, C13, C14 and C15": "1 H at 1.08 to 1.09 Å and 2 C at 1.39 Å (C–C–C 118 to 121°)", "C4 and C11": "2 C at 1.39 Å and 1 N at 1.43 Å", "C5": "1 N at 1.15 Å and 1 C at 1.43 Å (N–C–C 179°)", "C7": "2 N at 1.36 Å (111° apart) and 1 S at 1.71 Å", "C12": "3 H at 1.09 Å and 1 C at 1.43 Å", "N1": "1 C at 1.15 Å and 1 Co at 1.94 Å (C–N–Co 176°)", "N2 and N5": "1 N at 1.31 Å and 1 C at 1.36 Å (N–N–C 104°)", "N3 and N4": "2 N at 1.31 to 1.34 Å and 1 C at 1.43 Å", "H1, H2, H3, H4, H5, H6, H7, H8, H9, H10, H11, H12 and H13": "1 C at 1.08 to 1.09 Å", "S": "1 C at 1.71 Å and 1 Co at 2.27 Å (C–S–Co 105°)", "Br1 and Br2": "1 Co at 2.36 to 2.40 Å"}, "lowest_mixture_of_other_formulas": [{"formula": "C", "share_of_atoms": 0.378}, {"formula": "NH4Br", "space_group": "P-43m", "share_of_atoms": 0.324, "formation_energy_eV_per_atom": -0.6, "structure_is_from": "the Materials Project"}, {"formula": "C3H6N6", "space_group": "P2_1/c", "share_of_atoms": 0.135, "formation_energy_eV_per_atom": -0.23}, {"formula": "NH3", "space_group": "P2_13", "share_of_atoms": 0.108, "formation_energy_eV_per_atom": -0.365, "structure_is_from": "the Materials Project"}, {"formula": "CoS", "space_group": "F-43m", "share_of_atoms": 0.054, "formation_energy_eV_per_atom": -0.494, "structure_is_from": "our own calculations"}], "energy_above_that_mixture_meV_per_atom": 319}, "structure": {"cell": {"a": 8.343, "b": 8.849, "c": 13.58, "alpha": 77.6, "beta": 80.09, "gamma": 68.91}, "sites": [["Co", "2i", 0.1798, 0.1086, 0.1832], ["C", "2i", 0.0169, 0.7142, 0.2422], ["C", "2i", 0.0494, 0.777, 0.319], ["C", "2i", 0.086, 0.1451, 0.614], ["C", "2i", 0.1526, 0.2707, 0.7639], ["C", "2i", 0.1886, 0.8654, 0.8466], ["C", "2i", 0.2063, 0.6027, 0.6613], ["C", "2i", 0.2113, 0.3729, 0.9868], ["C", "2i", 0.2551, 0.1301, 0.6226], ["C", "2i", 0.2652, 0.6829, 0.5708], ["C", "2i", 0.2906, 0.1939, 0.698], ["C", "2i", 0.3195, 0.5282, 0.7352], ["C", "2i", 0.3611, 0.8432, 0.8635], ["C", "2i", 0.4328, 0.687, 0.5555], ["C", "2i", 0.4567, 0.3873, 0.3689], ["C", "2i", 0.4869, 0.5325, 0.7226], ["N", "2i", 0.0513, 0.8801, 0.8324], ["N", "2i", 0.1511, 0.286, 0.9402], ["N", "2i", 0.1866, 0.3341, 0.8436], ["N", "2i", 0.2619, 0.4484, 0.8304], ["N", "2i", 0.2804, 0.4745, 0.9182], ["H", "2i", 0.0614, 0.0918, 0.5559], ["H", "2i", 0.0746, 0.6026, 0.6749], ["H", "2i", 0.1188, 0.6572, 0.1871], ["H", "2i", 0.1802, 0.7695, 0.3242], ["H", "2i", 0.1786, 0.7445, 0.5126], ["H", "2i", 0.3272, 0.3814, 0.3805], ["H", "2i", 0.3603, 0.0655, 0.5717], ["H", "2i", 0.3617, 0.9378, 0.9035], ["H", "2i", 0.4219, 0.1793, 0.708], ["H", "2i", 0.4148, 0.7235, 0.91], ["H", "2i", 0.4414, 0.849, 0.7912], ["H", "2i", 0.4311, 0.5263, 0.2167], ["H", "2i", 0.4763, 0.75, 0.4842], ["S", "2i", 0.2069, 0.3576, 0.115], ["Br", "2i", 0.237, 0.0842, 0.354], ["Br", "2i", 0.3802, 0.878, 0.1176]], "relaxed_in": "r²SCAN+rVV10", "before_relaxation": {"source": "a measured one from the Crystallography Open Database", "space_group": "P-1", "cell": {"a": 8.441, "b": 9.015, "c": 13.725, "alpha": 77.19, "beta": 80.64, "gamma": 68.94}, "sites": [["Co", "2i", 0.1871, 0.1047, 0.1835], ["C", "2i", 0.0101, 0.7133, 0.2427], ["C", "2i", 0.0436, 0.7724, 0.319], ["C", "2i", 0.0879, 0.1521, 0.6144], ["C", "2i", 0.1557, 0.2727, 0.7641], ["C", "2i", 0.183, 0.8662, 0.8503], ["C", "2i", 0.2054, 0.6095, 0.6644], ["C", "2i", 0.2136, 0.371, 0.9878], ["C", "2i", 0.256, 0.1361, 0.6249], ["C", "2i", 0.2613, 0.6899, 0.5767], ["C", "2i", 0.2941, 0.1968, 0.6993], ["C", "2i", 0.32, 0.5292, 0.7375], ["C", "2i", 0.359, 0.8397, 0.867], ["C", "2i", 0.4284, 0.6907, 0.5616], ["C", "2i", 0.4581, 0.3884, 0.3642], ["C", "2i", 0.4863, 0.5293, 0.7253], ["N", "2i", 0.0495, 0.8823, 0.8359], ["N", "2i", 0.1552, 0.2838, 0.9411], ["N", "2i", 0.1898, 0.3342, 0.8443], ["N", "2i", 0.2632, 0.4482, 0.8327], ["N", "2i", 0.2791, 0.4736, 0.9201], ["H", "2i", 0.064, 0.1117, 0.5622], ["H", "2i", 0.0919, 0.6081, 0.6753], ["H", "2i", 0.0995, 0.6642, 0.1962], ["H", "2i", 0.1576, 0.7614, 0.326], ["H", "2i", 0.1859, 0.7455, 0.5259], ["H", "2i", 0.345, 0.3858, 0.3749], ["H", "2i", 0.3458, 0.0825, 0.5801], ["H", "2i", 0.3597, 0.9168, 0.9072], ["H", "2i", 0.4076, 0.1876, 0.7062], ["H", "2i", 0.41, 0.7293, 0.9027], ["H", "2i", 0.4251, 0.8554, 0.8023], ["H", "2i", 0.4395, 0.5254, 0.2232], ["H", "2i", 0.466, 0.7458, 0.5], ["S", "2i", 0.2038, 0.3585, 0.1158], ["Br", "2i", 0.2364, 0.0796, 0.3556], ["Br", "2i", 0.3806, 0.8774, 0.1179]]}}, "measured": ["Measured at 100 K: a = 8.441 Å, b = 9.015 Å, c = 13.725 Å, α = 77.19°, β = 80.64° and γ = 68.94° (Chem.Commun., 2015; COD 7116575). The relaxed volume is 4.0% smaller. In the measured cell, the relaxed fractional coordinates put every atom but H within 0.11 Å of its measured place, and every H within 0.23 Å. A measured place of H is often rough, above all where it was found with X-rays, which hardly see H and put it too near the atom that it is bonded to. One C atom's nearest N in the measured crystal lies at 1.13 Å, and in the relaxed one those two lie 1.15 Å apart. Either the calculation or the measurement may be at fault, since published coordinates are often much less sure than the cell."], "notes_on_the_results": {"notes": ["DFT reaches this structure both by itself and after a learned potential has taken the relaxation's first steps. No distortion of lower symmetry was looked for, except any that an order of spins or orbitals brings, so the crystal may be unstable against one.", "The lowest orders that were compared lie within 1 meV per magnetic atom of each other, so in this method the crystal would order only below about 10 K, if at all, unless other pairs of spins couple more strongly.", "The strongest bonds, judged by their lengths, form separate CoC₁₅N₅H₁₃SBr₂ groups, and the shortest contact between those is H–H at 2.22 Å. Between atoms other than H it is C–N at 3.20 Å.", "The formation energy is relative to ferromagnetic fcc Co (lower in r²SCAN+rVV10 than its usual form), graphite, N₂ molecules, H₂ molecules, orthorhombic S₈ and solid Br₂.", "The magnetic order is undecided, since the lowest states are too close to rank with confidence.", "The band gap is indirect, from the zone-boundary point k = (0.5, 0, 0) to the zone-boundary point k = (0, 0.5, 0). The least direct gap lies at a point near k = (0.38, 0.63, 0.26). Here k is in the reciprocal axes of the conventional cell."]}, "run_times": {"relaxation_and_ground_state": ["The learned potential PET-OMat, first guess at the structure, which DFT may not use (74 atoms): 58 s on 4 vCPUs (AMD EPYC).", "r²SCAN+rVV10 single point, 24 runs: from 7 s (74 atoms, 8 k-points, light settings) to 52 s (148 atoms, 6 k-points, spin-polarised, light settings) on 16 vCPUs, summing to 9.0 min.", "r²SCAN+rVV10 relaxation, 5 runs (74 atoms, spin-polarised): from 31 s (8 k-points, 9 steps) to 2.9 min (12 k-points, 18 steps) on 16 vCPUs, summing to 7.0 min.", "r²SCAN+rVV10 single point with band energies, 2 runs (74 atoms, 60 k-points, spin-polarised): 4.2 min (bands at 67 k-points) and 5.9 min (bands at 95 k-points) on 16 vCPUs (Intel Xeon).", "Together these used 7.0 vCPU-hours."]}}